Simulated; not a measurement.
{"formula": "BiCrSe3", "space_group": "P2_1/m", "property": "electronic permittivity and Born charges", "method": {"name": "HSE06 perturbation theory, with the ions held, on the structure from r²SCAN+rVV10, in its magnetic order", "program": "dft", "known_error": "In our tests of HSE06 on 15 magnetic insulators, beside four in which it gave no value or didn't finish, the electronic permittivity was typically 6% from the measured one, and no crystal's mean error was much over 10%, except in two compounds of Eu, whose values were 20 and 51% too high, but no tested crystal was made of layers or chains."}, "notes": ["The indices and the reflectance, at normal incidence, hold well below the gap and above the vibrations, and the polarisability is by Clausius and Mossotti's relation. A single permittivity is a mean over directions, and the single index and the reflectance follow from the mean electronic permittivity. The principal indices are listed lowest first, and the birefringence is their spread.", "Tensors have x along a and y in the plane of a and b, and a Born tensor is that of the atom at its site's listed position, with a row for each direction of the field. An element's sites are numbered in the structure's order.", "The structure's stability wasn't tested in HSE06.", "The values leave out spin–orbit coupling.", "The remaining notes are on the crystal's structure and ground state.", "Without spin–orbit coupling, the gap in r²SCAN+rVV10 of a compound of Pb, Bi or Po can be far wider than the real one, as it is in PbTe and Bi₂Te₃.", "With spin–orbit coupling a gap in r²SCAN+rVV10 is usually too narrow, so it needn't be nearer the real one than the gap without.", "r²SCAN+rVV10 can choose the wrong magnetic order, or give one to a crystal that really has none."], "caution": "Some of these results are doubtful; see the notes after them.", "values": {"electronic_permittivity": 11.7, "refractive_index": 3.43, "principal_refractive_indices": [2.75, 3.655, 3.783], "birefringence": 1.033, "reflectance_below_the_gap": 0.301, "electronic_polarisability_Å3_per_formula_unit": 23.3, "electronic_permittivity_tensor": [[14.3, 0, -0.2], [0, 13.4, 0], [-0.2, 0, 7.57]], "born_charges_e": [{"site": "Bi", "mean": 3.62, "tensor": [[4.81, 0, -0.5], [0, 4.51, 0], [-0.27, 0, 1.53]]}, {"site": "Cr", "mean": 2.27, "tensor": [[2.22, 0, 0.32], [0, 3.39, 0], [0.23, 0, 1.19]]}, {"site": "Se1", "mean": -1.95, "tensor": [[-2.31, 0, 0.18], [0, -2.94, 0], [-0.1, 0, -0.6]]}, {"site": "Se2", "mean": -1.63, "tensor": [[-2.48, 0, 0.06], [0, -1.85, 0], [0.14, 0, -0.55]]}, {"site": "Se3", "mean": -2.31, "tensor": [[-2.24, 0, -0.06], [0, -3.1, 0], [0.01, 0, -1.58]]}]}, "structure": {"cell": {"a": 6.866, "b": 3.844, "c": 9.473, "beta": 90.4}, "sites": [["Bi", "2e", 0.0803, 0.25, 0.2009], ["Cr", "2e", 0.4256, 0.25, 0.8296], ["Se", "2e", 0.125, 0.25, 0.6557], ["Se", "2e", 0.4416, 0.25, 0.3244], ["Se", "2e", 0.704, 0.25, 0.0123]], "relaxed_in": "r²SCAN+rVV10", "starting_structure": "a calculated one from the Alexandria database"}, "ground_state": {"method": "r²SCAN+rVV10", "program": "dft", "energy_above_hull_meV_per_atom": 60, "magnetic_order": "ferromagnetic"}, "notes_on_the_results": {"notes": ["Those differ slightly, which adds to the error of any difference between the runs, and can by itself fail a check.", "The field's first k-mesh was too coarse, so HSE06's response is from a finer one.", "Light that passes straight through the layers has indices of 3.655 and 3.781, which differ by 0.126.", "Where the gap without exact exchange is narrow or closed, as it is here, HSE06's electronic permittivity can be far off. In our test on PbS, as HSE06 relaxed it, it was 24% too low.", "The remaining notes are on the crystal's structure and ground state.", "The crystal lies 60 meV per atom above another structure of this formula, one built by analogy with a form of CrSbSe₃, in space group Pnma."]}, "run_times": {"this_property": ["HSE06 single point (10 atoms, 36 k-points, spin-polarised): 40 s on 16 vCPUs (Intel Xeon).", "HSE06 DFPT permittivity and Born charges with their ground state (10 atoms, 36 k-points, spin-polarised): 45 min on 32 vCPUs (Intel Xeon).", "PBEsol+U single point, 12 runs (10 atoms, spin-polarised): from 8 s (24 k-points, light settings) to 23 s (36 k-points) on 4 vCPUs, summing to 3.0 min.", "PBEsol+U single point (10 atoms, 360 k-points, spin-polarised): 14 s on 16 vCPUs (AMD EPYC).", "PBEsol+U search for the lowest filling of the orbitals, 2 runs (10 atoms, 12 k-points, spin-polarised, light settings): 11 s each on 4 vCPUs.", "PBEsol+U single point with band energies, 4 runs (10 atoms, 360 k-points, spin-polarised): from 18 s (bands at 40 k-points) to 25 s (bands at 26 k-points) on 16 vCPUs, summing to 87 s.", "HSE06 DFPT permittivity and Born charges with their ground state (10 atoms, 150 k-points, further k-points of its own for the field's response, spin-polarised): 95 min on 32 vCPUs (Intel Xeon).", "Together these used 76 vCPU-hours."]}}